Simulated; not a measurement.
{"formula": "AgAl5Te8", "space_group": "P-42m", "property": "lattice thermal conductivity", "of": {"temperature_K": 600}, "method": {"name": "the phonons' Boltzmann equation with three-phonon, four-phonon and isotope scattering, and wave-like tunnelling between branches, on forces from r²SCAN+rVV10", "program": "The DFT code, phono3py 4.13 and FourPhonon 1.3, with our own scripts for the force constants", "known_error": "In our test of r²SCAN near 300 K on 44 crystals that are bonded in three dimensions, it lay typically 13% above single crystals' measured values and 50% above polycrystals', and one in ten was off by a factor of 2."}, "notes": ["The crystal is taken as perfectly ordered, and any mixing of its elements on one kind of site, as in a solid solution, would usually lower the conductivity, and greatly if their masses differ widely.", "The conductivity is a mean over directions, for the perfect lattice as it is at 0 K, whether or not that survives to this temperature.", "The force constants were fitted to the forces in 100 randomly displaced supercells, with Born charges found by perturbation theory with r²SCAN.", "The strongest bonds set the cubic forces' share, which says little of a loosely held atom.", "The carriers' medians are weighted by the heat that each mode carries, and that of the free path needn't be the product of the other two. These medians follow whichever modes still carry the heat, so more scattering can raise them.", "The carriers' speed along a direction is only its part that way, and the figures that name no direction are of the mean.", "Branches are counted from the lowest at each wavevector.", "The phonons' mesh has 605 wavevectors, and a listed mode's share of the heat is that of all its equivalent wavevectors together. The modes nearest Γ also stand for the longer waves that the mesh misses, so their shares, and those of the lowest frequencies, depend on the mesh. The four-phonon rates are sampled at random, so the lifetime and share of a mode that is scattered mostly that way can be far off.", "Tunnelling between branches is in the conductivity, and is left out of the shares of the heat and of the medians.", "An element's sites are numbered in the order in which the structure lists them.", "Wavevectors q are in the reciprocal axes of the conventional cell.", "The values leave out spin–orbit coupling.", "The remaining notes are on the crystal's structure and ground state.", "r²SCAN+rVV10 puts Cu's and Ag's filled d levels too high, so such a compound's gap is typically 0.6 to 1.1 eV too narrow, and can close."], "caution": "The crystal's structure or ground state is in some doubt; see the notes after the results.", "values": {"conductivity_W_per_m_K": 1.3, "conductivity_by_axis_W_per_m_K": {"a": 1.6, "b": 1.6, "c": 0.56}, "isotopically_pure_conductivity_W_per_m_K": 1.3, "conductivity_in_100_nm_grains_W_per_m_K": 1.0, "conductivity_by_axis_within_one_100_nm_grain_W_per_m_K": {"a": 1.3, "b": 1.3, "c": 0.38}, "frequency_below_which_heat_is_carried_in_100_nm_grains_cm-1": {"50%": 41, "90%": 89}, "percent_of_heat_by_the_lowest_three_branches_in_100_nm_grains": 48, "lattice_thermal_diffusivity_mm2_per_s": 0.98, "isochoric_heat_capacity_MJ_per_m3_K": 1.31, "heat_carriers": {"median_free_path_nm": 13, "median_speed_km_per_s": 1.5, "median_lifetime_ps": 9.0, "percent_of_heat_capacity_that_carries_half_the_heat": 1.5}, "heat_carriers_along_the_best_direction": {"median_speed_km_per_s": 1.1, "median_lifetime_ps": 7.8, "percent_of_heat_capacity_that_carries_half_the_heat": 1.3}, "heat_carriers_along_the_worst_direction": {"median_speed_km_per_s": 1.1, "median_lifetime_ps": 29, "percent_of_heat_capacity_that_carries_half_the_heat": 0.13}, "frequency_below_which_heat_is_carried_cm-1": {"50%": 32, "90%": 80}, "percent_of_heat_by_frequency_cm-1": {"0 to 20": 32, "20 to 40": 28, "40 to 60": 16, "60 to 80": 14, "80 to 100": 3, "100 to 120": 1, "120 to 140": 1, "over 140": 4}, "percent_of_heat_by_branch": {"1": 24, "2": 21, "3": 14, "4": 5, "5": 4, "6": 3, "7 to 42": 30}, "modes_that_carry_the_most_heat": [{"branch": 1, "at": "q = (1/11, 0, 0)", "equivalent_wavevectors": 4, "frequency_cm-1": 10, "speed_km_per_s": 2.0, "lifetime_ps": 94, "percent_of_heat": 3.9}, {"branch": 1, "at": "q = (1/11, 0, 1/5)", "equivalent_wavevectors": 8, "frequency_cm-1": 12, "speed_km_per_s": 1.6, "lifetime_ps": 86, "percent_of_heat": 3.7}, {"branch": 3, "at": "q = (1/11, 0, 0)", "equivalent_wavevectors": 4, "frequency_cm-1": 17, "speed_km_per_s": 3.2, "lifetime_ps": 35, "percent_of_heat": 3.6}, {"branch": 2, "at": "q = (1/11, 0, 0)", "equivalent_wavevectors": 4, "frequency_cm-1": 13, "speed_km_per_s": 2.3, "lifetime_ps": 61, "percent_of_heat": 3.2}, {"branch": 2, "at": "q = (1/11, 0, 1/5)", "equivalent_wavevectors": 8, "frequency_cm-1": 17, "speed_km_per_s": 2.2, "lifetime_ps": 31, "percent_of_heat": 2.6}, {"branch": 3, "at": "q = (1/11, 0, 1/5)", "equivalent_wavevectors": 8, "frequency_cm-1": 24, "speed_km_per_s": 2.8, "lifetime_ps": 17, "percent_of_heat": 2.2}, {"branch": 2, "at": "q = (1/11, 1/11, 0)", "equivalent_wavevectors": 4, "frequency_cm-1": 16, "speed_km_per_s": 2.2, "lifetime_ps": 49, "percent_of_heat": 2.1}, {"branch": 1, "at": "q = (2/11, 1/11, 1/5)", "equivalent_wavevectors": 16, "frequency_cm-1": 20, "speed_km_per_s": 1.9, "lifetime_ps": 19, "percent_of_heat": 1.9}], "heat_capacity_weighted_anharmonic_linewidth_percent_of_frequency": 2.8, "that_linewidth_without_four_phonon_scattering_percent": 1.8, "cubic_forces_at_classical_thermal_displacements_percent_of_harmonic": 27, "four_phonon_percent_of_heat_carrying_phonons_scattering": 24, "tunnelling_percent_of_conductivity": 11}, "structure": {"cell": {"a": 5.94, "c": 12.338}, "sites": [["Ag", "1a", 0, 0, 0], ["Al", "1b", 0.5, 0.5, 0.5], ["Al", "4m", 0, 0.5, 0.2516], ["Te", "4n", 0.2329, 0.2329, 0.3871], ["Te", "4n", 0.2696, 0.2696, 0.8716]], "relaxed_in": "r²SCAN+rVV10", "starting_structure": "a calculated one, made by putting other elements into a structure from the Materials Project or the Crystallography Open Database and relaxing it with the learned potential PET-OMat"}, "ground_state": {"method": "r²SCAN+rVV10", "program": "dft", "energy_above_hull_meV_per_atom": 8, "magnetic_order": "none"}, "notes_on_the_results": {"notes": ["The conductivity would be 32% higher without four-phonon scattering, and 1% lower in the relaxation-time approximation.", "Our own correction for the longest sound waves, which phono3py's mesh samples poorly, gives 11% of the conductivity.", "The grains' walls are taken to scatter every phonon. The conductivity in grains includes 0.15 W/(m K) of tunnelling, which was calculated again with the walls' scattering added to the modes' widths. The values by axis within one grain include tunnelling.", "Tunnelling isn't calculated again for the mean values without four-phonon scattering and with one isotope of each element, but is held at 0.15 W/(m K).", "By the fitted force constants, the lowest optical mode at Γ is 36 cm⁻¹, moving the atoms mostly perpendicular to c, with 63% of its kinetic energy on Te (51% on Te2 and 12% on Te1) and 32% on Ag; and the lowest mode of the waves that double the cell, at Z, is 19 cm⁻¹, moving the atoms mostly perpendicular to c, with 79% of its kinetic energy on Te (43% on Te1 and 36% on Te2), 11% on Ag and 11% on Al. Under 40 cm⁻¹ the fit can be off by tens of cm⁻¹, and can hide a weak instability. A mode can be low because its atoms are heavy, so these shares needn't show which atom is held most loosely.", "A separate calculation of its harmonic spectrum, by frozen waves, found no imaginary mode at its own wavevectors.", "The remaining notes are on the crystal's structure and ground state.", "Another structure of this formula, one built by analogy with a form of AgIn₅Te₈, in space group C2, lies 6 meV per atom below the crystal."]}, "run_times": {"this_property": ["Drawing of randomly displaced supercells: 1 s on 4 vCPUs (AMD EPYC).", "r²SCAN+rVV10 single point, 104 runs: from 5 s (42 atoms, 6 k-points) to 41 s (70 atoms, 2×2×2 k-mesh) on 16 vCPUs, summing to 31 min.", "r²SCAN DFPT permittivity and Born charges with their ground state (14 atoms, 64 k-points, further k-points of its own for the field's response): 47 s on 16 vCPUs (AMD EPYC).", "phono3py and FourPhonon, phonon Boltzmann transport with three-phonon scattering and randomly sampled four-phonon processes, after a fit of force constants to given forces (14 atoms, 605 three-phonon q-points): 5.8 min on 16 vCPUs (AMD EPYC).", "Together these used 10 vCPU-hours."]}}